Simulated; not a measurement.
{"formula": "La2MgRuO6", "space_group": "R-3", "property": "Mössbauer parameters", "of": {"nucleus": "99Ru"}, "method": {"name": "r²SCAN", "program": "dft", "known_error": "In our tests its isomer shifts missed 11 measured ones by 0.06 mm/s on average, of a range of 1.9."}, "notes": ["The parameters are for atoms at rest. Velocities are for the γ ray of 89.4 keV. The coupling is eQVzz, for the excited level's tabulated quadrupole moment Q of +231 mb (Stone, IAEA, INDC(NDS)-0833, 2021).", "The hyperfine field rests on the calculated magnetic order, leaves out its orbital and dipolar parts, which can be as large, and isn't given as a value. In our tests on two oxides, with parallel spins, it was 0.9 and 2.9 times the measured one.", "The isomer shift is against Ru metal, from the density at the nucleus by a straight line that is fitted to the measured shifts of 11 sites. Four of those are complex ions, which we calculated in salts of our own choice. We haven't compared this nucleus's calculated couplings with measured ones.", "The gradients are those of the magnetic state, whose order, uneven filling of the orbitals or slight distortion can give a site a gradient or an asymmetry that the structure's symmetry forbids.", "The gradient at Ru depends on how its open d shell is filled, which spin–orbit coupling, left out here, can change. In our tests on four salts of Fe with nearly degenerate d orbitals, the splittings were mostly 1.6 to 3 times too large.", "The remaining notes are on the crystal's structure and ground state.", "r²SCAN can choose the wrong magnetic order, or give one to a crystal that really has none."], "caution": "The crystal's structure or ground state is in some doubt; see the notes after the results.", "structure": {"cell": {"a": 5.667, "c": 13.215}, "sites": [["La", "6c", 0, 0, 0.2521], ["Mg", "3a", 0, 0, 0], ["Ru", "3b", 0, 0, 0.5], ["O", "18f", 0.0034, 0.4265, 0.2484]], "relaxed_in": "r²SCAN", "starting_structure": "a calculated one, made by putting other elements into a structure from the Materials Project or the Crystallography Open Database and relaxing it with the learned potential PET-OMat"}, "values": {"sites": {"Ru": {"isomer_shift_mm_per_s": -0.22, "quadrupole_coupling_mm_per_s": -1.36, "Vzz_1e21_V_per_m2": -17.6, "asymmetry": 0, "Vzz_axis": "along c", "contact_hyperfine_field_T": null}}}, "ground_state": {"method": "r²SCAN", "program": "dft", "energy_above_hull_meV_per_atom": 7, "magnetic_order": "ferromagnetic"}, "notes_on_the_results": {"notes": ["At Ru the calculation gives a contact hyperfine field of −36.8 T, counted as positive along the crystal's net spin moment.", "By Löwdin's projections, Ru's d orbitals hold 6.21 electrons, and dxy + dx²−y² − (dxz + dyz)/2 − dz² is −0.59, with z along the axis of Vzz. These counts move charge from anions to cations, so they compare only between sites with like neighbours, and to about 0.03 electron. A positive imbalance makes Vzz more positive, but uneven p orbitals, which aren't counted, often outweigh it.", "The remaining notes are on the crystal's structure and ground state.", "The crystal lies 7 meV per atom above another structure of this formula, one from our own calculations in space group P2_1/c.", "Without a U, the gap in r²SCAN of a compound with moments on an open d shell can be several times too narrow.", "The ground state leaves out spin–orbit coupling, which is strong on Ru, and can change or remove the moments, and with them the order and any gap."]}, "run_times": {"this_property": ["r²SCAN single point with electric field gradients (10 atoms, 8×8×8 k-mesh, spin-polarised): 16 s on 16 vCPUs (AMD EPYC).", "r²SCAN single point (10 atoms, 8×8×8 k-mesh, spin-polarised): 18 s on 16 vCPUs (AMD EPYC).", "Together these used 9.1 vCPU-minutes."]}}